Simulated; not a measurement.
{"formula": "Ba3Mn2ZrO9", "space_group": "P6_3/mmc", "property": "band gap", "method": {"name": "HSE06, without phonons or spin–orbit coupling", "program": "dft", "known_error": "In our tests on 44 magnetic insulators of 3d metals, HSE06 missed the measured gap, mostly an edge of absorption, by 0.7 eV on average, and was usually too wide."}, "notes": ["Excitations within a partly filled d shell can absorb light far below this gap.", "The remaining notes are on the crystal's structure and ground state.", "r²SCAN+U can choose the wrong magnetic order, or give one to a crystal that really has none."], "values": {"band_gap_eV": 3.89, "gap_type": "direct", "valence_top_at": "Γ", "conduction_bottom_at": "Γ", "least_direct_gap_eV": 3.89, "sizes_of_the_largest_moments_within_atomic_spheres_μB": {"Mn": 2.62}}, "structure": {"cell": {"a": 5.741, "c": 14.043}, "sites": [["Ba", "2b", 0, 0, 0.25], ["Ba", "4f", "1/3", "2/3", 0.0951], ["Mn", "4f", "1/3", "2/3", 0.6591], ["Zr", "2a", 0, 0, 0], ["O", "6h", 0.5219, 0.0438, 0.25], ["O", "12k", 0.1728, 0.3456, 0.5849]], "relaxed_in": "r²SCAN+U (U = 1.7 eV on Mn)", "starting_structure": "a guess, made by putting other elements into another crystal's structure, and relaxing or resizing it with learned potentials"}, "ground_state": {"method": "r²SCAN+U", "program": "dft", "energy_above_hull_meV_per_atom": 1, "band_gap_eV": 2.76, "magnetic_order": "antiferromagnetic"}, "run_times": {"this_property": ["HSE06 single point with band energies (30 atoms, 32 k-points, bands at 2 k-points, spin-polarised): 2.2 min on 16 vCPUs (AMD EPYC)."]}}